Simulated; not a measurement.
{"formula": "C9H16B10N2", "space_group": "P-1", "property": "relaxed structure and formation energy", "method": {"name": "r²SCAN+rVV10", "program": "dft", "known_error": "On molecular and organic crystals with hydrogen in our tests, none with a Hubbard U, it put 14 formation energies 0.1 eV per atom below their measured enthalpies, and made volumes 5% too small, on average. Its competing phases and elements may have used any of our builds. Put on one zero, their energies agreed within 0.13 meV per atom in nine of ten, but about one magnetic run in fifty ended in another state."}, "notes": ["The hull is built from a list of measured and predicted phases of these elements, in the same method. Most of those were relaxed by a learned potential and then loosely by DFT, which in a few left the potential's cell as it was.", "The formation energy leaves out zero-point energy, which matters with so much hydrogen.", "The cohesive energy is relative to free atoms, and not to free molecules.", "An organic compound can lie far above the hull and still keep, since its bonds change only over high barriers.", "The groups are judged by their atoms' distances, and leave out bonds to metals.", "A label such as C1 counts that element's sites, in the structure's order.", "The formation energy is relative to graphite, H₂ molecules, α-rhombohedral B and N₂ molecules.", "Our list of phases has no other structure of this formula, so none was compared.", "In a crystal of molecules, the gap in r²SCAN+rVV10 was typically 35 to 45% narrower than by G₀W₀ in our tests."], "structure": {"cell": {"a": 7.094, "b": 8.97, "c": 10.859, "alpha": 86.23, "beta": 76.58, "gamma": 77.81}, "sites": [["C", "2i", 0.0454, 0.3297, 0.2685], ["C", "2i", 0.0727, 0.6937, 0.916], ["C", "2i", 0.0749, 0.3238, 0.4597], ["C", "2i", 0.0754, 0.336, 0.1369], ["C", "2i", 0.1326, 0.7021, 0.6555], ["C", "2i", 0.2472, 0.728, 0.8396], ["C", "2i", 0.281, 0.7325, 0.7084], ["C", "2i", 0.3755, 0.9684, 0.2482], ["C", "2i", 0.3909, 0.627, 0.3017], ["H", "2i", 0.0122, 0.0053, 0.355], ["H", "2i", 0.0532, 0.6903, 1.0181], ["H", "2i", 0.0502, 0.6742, 0.2583], ["H", "2i", 0.1304, 0.3268, 0.5438], ["H", "2i", 0.2108, 0.3627, 0.0785], ["H", "2i", 0.1853, 0.9435, 0.0833], ["H", "2i", 0.2462, 0.4098, 0.8033], ["H", "2i", 0.2824, 0.0791, 0.7081], ["H", "2i", 0.3597, 0.7513, 0.8842], ["H", "2i", 0.3377, 0.993, 0.4833], ["H", "2i", 0.3691, 0.0894, 0.2305], ["H", "2i", 0.3768, 0.1094, 0.9548], ["H", "2i", 0.4169, 0.7597, 0.6517], ["H", "2i", 0.3904, 0.5068, 0.3203], ["H", "2i", 0.4241, 0.602, 0.0689], ["H", "2i", 0.4263, 0.3508, 0.5324], ["B", "2i", 0.1612, 0.9156, 0.3231], ["B", "2i", 0.1824, 0.7328, 0.2639], ["B", "2i", 0.2376, 0.7518, 0.413], ["B", "2i", 0.2653, 0.8772, 0.1609], ["B", "2i", 0.3576, 0.9073, 0.401], ["B", "2i", 0.3949, 0.319, 0.7735], ["B", "2i", 0.408, 0.6891, 0.1498], ["B", "2i", 0.4159, 0.1367, 0.7131], ["B", "2i", 0.4729, 0.1547, 0.8617], ["B", "2i", 0.4991, 0.7182, 0.3887], ["N", "2i", 0.111, 0.7036, 0.5311], ["N", "2i", 0.1727, 0.3448, 0.3442]], "relaxed_in": "r²SCAN+rVV10", "before_relaxation": {"source": "a measured one from the Crystallography Open Database", "space_group": "P-1", "cell": {"a": 7.167, "b": 9.142, "c": 10.977, "alpha": 86.32, "beta": 76.47, "gamma": 77.88}, "sites": [["C", "2i", 0.0474, 0.3295, 0.2731], ["C", "2i", 0.0679, 0.6918, 0.9101], ["C", "2i", 0.076, 0.3232, 0.4624], ["C", "2i", 0.0782, 0.3361, 0.1424], ["C", "2i", 0.1274, 0.7032, 0.6528], ["C", "2i", 0.2401, 0.7264, 0.8357], ["C", "2i", 0.2748, 0.7319, 0.7065], ["C", "2i", 0.3747, 0.9646, 0.2492], ["C", "2i", 0.3887, 0.6295, 0.3016], ["H", "2i", 0.0207, 0.0008, 0.3547], ["H", "2i", 0.0513, 0.6875, 0.9968], ["H", "2i", 0.0541, 0.6802, 0.2564], ["H", "2i", 0.1273, 0.3259, 0.5324], ["H", "2i", 0.1932, 0.3586, 0.0926], ["H", "2i", 0.2018, 0.9396, 0.0836], ["H", "2i", 0.2551, 0.4038, 0.7988], ["H", "2i", 0.2903, 0.0873, 0.7035], ["H", "2i", 0.3344, 0.7462, 0.8744], ["H", "2i", 0.3413, 0.9857, 0.479], ["H", "2i", 0.3701, 0.07, 0.2357], ["H", "2i", 0.3824, 0.1152, 0.9507], ["H", "2i", 0.3906, 0.7537, 0.6575], ["H", "2i", 0.3941, 0.5243, 0.3167], ["H", "2i", 0.4236, 0.6109, 0.0713], ["H", "2i", 0.4336, 0.3497, 0.538], ["B", "2i", 0.1606, 0.9137, 0.3225], ["B", "2i", 0.1814, 0.7336, 0.2633], ["B", "2i", 0.2346, 0.7529, 0.4122], ["B", "2i", 0.2668, 0.8756, 0.1615], ["B", "2i", 0.355, 0.9047, 0.4012], ["B", "2i", 0.3977, 0.3178, 0.7728], ["B", "2i", 0.4076, 0.6907, 0.1504], ["B", "2i", 0.4179, 0.1391, 0.7122], ["B", "2i", 0.473, 0.1566, 0.8604], ["B", "2i", 0.4951, 0.719, 0.3886], ["N", "2i", 0.1087, 0.7047, 0.5285], ["N", "2i", 0.1742, 0.3456, 0.3485]]}}, "values": {"formation_energy_eV_per_atom": -0.113, "energy_above_hull_meV_per_atom": 213, "cohesive_energy_eV_per_atom": 4.96, "band_gap_eV": 4.02, "gap_is_direct": false, "least_direct_gap_eV": 4.03, "density_g_per_cm3": 1.32, "volume_Å3_per_atom": 8.88, "magnetic_order": "none", "covalent_groups_of_non_metals_per_formula_unit": {"C9H16B10N2": 1}, "dimensions_of_bonding": 0, "is_polar": false, "nearest_neighbours_Å": {"C–H": 1.08, "H–B": 1.18, "C–N": 1.31, "B–N": 1.48}, "neighbours": {"C1 and C5": "1 N at 1.39 Å and 2 C at 1.39 to 1.41 Å", "C2, C4, C6 and C7": "1 H at 1.08 Å and 2 C at 1.39 to 1.40 Å (C–C–C 117 to 122°)", "C3": "1 H at 1.08 Å and 2 N at 1.31 and 1.37 Å (N–C–N 115°)", "C8 and C9": "1 H at 1.08 Å and 5 B at 1.69 to 1.72 Å", "H1, H3, H6, H7, H8, H10, H12, H15 and H16": "1 B at 1.18 Å", "H2, H4, H5, H9, H11, H13 and H14": "1 C at 1.08 Å", "B1, B2, B4, B5, B6, B7, B8, B9 and B10": "1 H at 1.18 Å, 1 C at 1.69 to 1.70 Å and 4 B at 1.76 to 1.78 Å", "B3": "1 N at 1.48 Å, 1 C at 1.72 Å and 4 B (1 at 1.76, 2 at 1.77 and 1 at 1.78 Å)", "N1": "2 C at 1.37 and 1.39 Å and 1 B at 1.48 Å", "N2": "2 C at 1.31 and 1.39 Å (105° apart)"}, "lowest_mixture_of_other_formulas": [{"formula": "CH4", "space_group": "I-43m", "share_of_atoms": 0.54, "formation_energy_eV_per_atom": -0.258, "structure_is_from": "the Materials Project"}, {"formula": "B4C", "space_group": "Cm", "share_of_atoms": 0.27, "formation_energy_eV_per_atom": -0.13, "structure_is_from": "the Materials Project"}, {"formula": "BN", "space_group": "P6_3/mmc", "share_of_atoms": 0.108, "formation_energy_eV_per_atom": -1.409, "structure_is_from": "the Materials Project"}, {"formula": "C", "share_of_atoms": 0.081}], "energy_above_that_mixture_meV_per_atom": 213}, "measured": ["Measured at 120 K: a = 7.167 Å, b = 9.142 Å, c = 10.977 Å, α = 86.32°, β = 76.47° and γ = 77.88° (Beletskaya et al., Organometallics, 2007; COD 4072979). The relaxed volume is 3.9% smaller. In the measured cell, the relaxed fractional coordinates put every atom but H within 0.09 Å of its measured place, and every H within 0.25 Å. A measured place of H is often rough, above all where it was found with X-rays, which hardly see H and put it too near the atom that it is bonded to."], "notes_on_the_results": {"notes": ["DFT reaches this structure both by itself and after a learned potential has taken the relaxation's first steps. No distortion of lower symmetry was looked for, except any that an order of spins or orbitals brings, so the crystal may be unstable against one.", "The strongest bonds, judged by their lengths, form separate C₉H₁₆B₁₀N₂ groups, and the shortest contact between those is H–H at 2.13 Å. Between atoms other than H it is C–N at 3.19 Å.", "No moments survive from a start with parallel spins.", "The band gap is indirect, from the zone-boundary point k = (0, 0, 0.5) to the zone-boundary point k = (0, 0.5, 0.5). The least direct gap lies at the zone-boundary point k = (0, 0.5, 0.5). Here k is in the reciprocal axes of the conventional cell."]}, "run_times": {"relaxation_and_ground_state": ["The learned potential PET-MAD, first guess at the structure, which DFT may not use (74 atoms): 43 s on 4 vCPUs (AMD EPYC).", "r²SCAN+rVV10 single point, 2 runs (74 atoms, 18 k-points, spin-polarised): 21 to 24 s each on 16 vCPUs (Intel Xeon).", "r²SCAN+rVV10 relaxation, 5 runs (74 atoms): from 13 s (12 k-points, 5 steps) to 45 s (18 k-points, 11 steps) on 16 vCPUs, summing to 2.2 min.", "r²SCAN+rVV10 single point with band energies, 2 runs (74 atoms, 18 k-points): 34 s (bands at 45 k-points) and 47 s (bands at 81 k-points) on 16 vCPUs (Intel Xeon).", "Together these used 71 vCPU-minutes."]}}